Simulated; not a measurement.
{"formula": "Mg4ZnSe5", "space_group": "R3m", "property": "surface energy and band edges", "of": {"face": "(0 1 -1 2)", "terminations": ["Se, with Zn at 0.34 Å beneath it as cut", "Mg, with Se at 0.36 Å, Mg at 0.70 Å, Se at 1.06 Å, Mg at 1.41 Å, Se at 1.77 Å and Mg at 2.11 Å beneath it as cut"]}, "method": {"name": "r²SCAN+rVV10 on a slab", "program": "dft"}, "notes": ["The cut breaks 5.6 Mg–Se (2.55 Å) and 2.8 Zn–Se (2.51 Å) bonds per nm², for the two new faces together.", "The slab's two sides differ, so its energy and stress are their means, and any pair of numbers is in the order of the terminations.", "The slab is bare and stoichiometric. A learned potential (PET-OMat) chose its cut.", "The remaining notes are on the crystal's structure and ground state.", "The gap in r²SCAN+rVV10 is typically 20 to 30% too narrow, by our tests."], "caution": "Some of these results are doubtful; see the notes after them.", "values": {"mean_surface_energy_J_per_m2": null, "ionisation_energy_eV": null, "electron_affinity_eV": null}, "structure": {"cell": {"a": 4.146, "c": 50.966}, "sites": [["Mg", "3a", 0, 0, 0], ["Mg", "3a", 0, 0, 0.1979], ["Mg", "3a", 0, 0, 0.4011], ["Mg", "3a", 0, 0, 0.5989], ["Zn", "3a", 0, 0, 0.7994], ["Se", "3a", 0, 0, 0.1475], ["Se", "3a", 0, 0, 0.3508], ["Se", "3a", 0, 0, 0.5486], ["Se", "3a", 0, 0, 0.7514], ["Se", "3a", 0, 0, 0.9497]], "relaxed_in": "r²SCAN+rVV10", "starting_structure": "a calculated one from the Alexandria database", "slab": {"atoms": 50, "thickness_A": 17.8, "surface_cell": {"a": 4.15, "b": 17.16, "gamma": 90.0}}}, "ground_state": {"method": "r²SCAN+rVV10", "program": "dft", "energy_above_hull_meV_per_atom": 30, "magnetic_order": "none"}, "notes_on_the_results": {"notes": ["As cut, the slab has an electric field inside, from a polar cut or from charge that passes between its sides, and it wasn't relaxed. Another termination of this face needn't have one. Such a field tilts a slab's levels, and makes its energy depend on its thickness. So its figures are unreliable, and none is given as a value."], "on_the_method": {"known_error": "None applies, since it gives no value."}}, "run_times": {"this_property": ["The learned potential PET-OMat, first guess at the structure, which DFT may not use (10 atoms): 8 s on 4 vCPUs (Intel Xeon).", "The learned potential PET-OMat, screening and relaxations of candidate slabs, 4 runs (at most 128 atoms): from 65 s (1 face) to 3.7 min (14 faces) on 16 vCPUs, summing to 8.9 min.", "r²SCAN+rVV10 relaxation in a fixed cell (50 atoms, 3 k-points, cell with vacuum, 4 steps): 3.8 min on 4 vCPUs (Intel Xeon Platinum 8175M).", "r²SCAN+rVV10 single point, 3 runs: from 10 s (10 atoms, 60 k-points) to 3.4 min (50 atoms, 6 k-points, cell with vacuum) on 4 vCPUs, summing to 4.1 min.", "r²SCAN+rVV10 relaxation in a fixed cell, 3 runs (cell with vacuum, 4 steps): from 27 s (80 atoms, 3 k-points) to 71 s (80 atoms, 4 k-points) on 16 vCPUs (AMD EPYC), summing to 2.4 min.", "r²SCAN+rVV10 single point, 16 runs: from 18 s (50 atoms, 2 k-points, cell with vacuum) to 4.1 min (50 atoms, 56 k-points, cell with vacuum) on 16 vCPUs (AMD EPYC), summing to 23 min.", "r²SCAN+rVV10 single point, 2 runs (10 atoms, 70 k-points): 20 to 22 s each on 4 vCPUs (AMD EPYC).", "r²SCAN+rVV10 single point with band energies, 2 runs (80 atoms, cell with vacuum): 2.8 min (6 k-points, bands at 17 k-points) and 3.1 min (5 k-points, bands at 15 k-points) on 16 vCPUs (AMD EPYC).", "r²SCAN+rVV10 single point with band energies, 2 runs (10 atoms, bands at 1 k-point): 8 s (25 k-points) and 9 s (49 k-points) on 4 vCPUs (AMD EPYC).", "HSE06 single point (10 atoms, 49 k-points): 16 s on 16 vCPUs (AMD EPYC).", "HSE06 single point, 2 runs (50 atoms, cell with vacuum): 85 s (2 k-points) and 2.3 min (3 k-points) on 16 vCPUs (AMD EPYC).", "Together these used 12 vCPU-hours.", "These runs were for 6 cuts of its faces together."]}}